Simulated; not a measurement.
{"formula": "RhAu2Bi4", "space_group": "C2/m", "property": "relaxed structure and formation energy", "method": {"name": "r²SCAN+rVV10", "program": "dft"}, "notes": ["The values with spin–orbit coupling rest on a further run, with no atom moved. All the others leave it out. In our tests on four compounds of Pb, formation energies lay 0.12 eV per atom below measured enthalpies on average without the coupling, and 0.03 below with it.", "The hull is built from a list of measured and predicted phases of these elements, in the same method. Most of those were relaxed by a learned potential and then loosely by DFT, which in a few left the potential's cell as it was.", "In our tests the cohesive energies of 22 transition metals missed by 0.4 eV per atom on average, and a compound carries its elements' errors in proportion.", "Without spin–orbit coupling, which lowers free atoms of Tl, Pb, Bi and Po, the cohesive energy is too high.", "The states at the Fermi level are averaged over about 0.1 eV.", "A label such as Au1 counts that element's sites, in the structure's order.", "The formation energy is relative to fcc Rh, fcc Au and rhombohedral Bi.", "Our list of phases has no other structure of this formula, so none was compared."], "structure": {"cell": {"a": 10.424, "b": 8.81, "c": 9.072, "beta": 123.94}, "sites": [["Rh", "4i", 0.3167, 0, 0.5514], ["Au", "2a", 0, 0, 0], ["Au", "2c", 0, 0, 0.5], ["Au", "4e", 0.25, 0.25, 0], ["Bi", "4i", 0.2971, 0, 0.8406], ["Bi", "4i", 0.3594, 0, 0.2782], ["Bi", "8j", 0.0796, 0.2035, 0.3079]], "relaxed_in": "r²SCAN+rVV10", "before_relaxation": {"source": "a calculated one from the Alexandria database", "space_group": "C2/m", "cell": {"a": 10.558, "b": 8.927, "c": 9.203, "beta": 123.72}, "sites": [["Rh", "4i", 0.3152, 0, 0.5502], ["Au", "2a", 0, 0, 0], ["Au", "2c", 0, 0, 0.5], ["Au", "4e", 0.25, 0.25, 0], ["Bi", "4i", 0.2942, 0, 0.8377], ["Bi", "4i", 0.3617, 0, 0.2789], ["Bi", "8j", 0.0812, 0.2032, 0.3063]]}}, "values": {"formation_energy_eV_per_atom": -0.019, "energy_above_hull_meV_per_atom": 83, "cohesive_energy_eV_per_atom": 3.4, "band_gap_eV": 0.0, "states_at_fermi_level_per_eV_per_atom": 0.48, "unenhanced_sommerfeld_coefficient_mJ_per_K2_per_mol_of_atoms": 1.14, "density_g_per_cm3": 12.81, "volume_Å3_per_atom": 24.68, "magnetic_order": "none", "formation_energy_with_spin_orbit_eV_per_atom": 0.035, "band_gap_with_spin_orbit_eV": 0.0, "states_at_fermi_level_with_spin_orbit_per_eV_per_atom": 0.44, "dimensions_of_bonding": 3, "is_polar": false, "nearest_neighbours_Å": {"Rh–Bi": 2.74, "Au–Bi": 2.82}, "neighbours": {"Rh": "7 Bi at 2.74 to 2.85 Å and 1 Au at 3.07 Å", "Au1": "6 Bi (4 at 3.02 and 2 at 3.14 Å) and 4 Au at 3.41 Å", "Au2": "6 Bi (2 at 2.91 and 4 at 2.93 Å) and 2 Rh at 3.07 Å", "Au3": "6 Bi (2 at 2.82, 2 at 3.01 and 2 at 3.05 Å) and 2 Au at 3.41 Å", "Bi1": "1 Rh at 2.74 Å and 3 Au (2 at 2.82 and 1 at 2.91 Å)", "Bi2": "2 Rh at 2.75 and 2.82 Å, 3 Au (2 at 3.05 and 1 at 3.14 Å) and 3 Bi (2 at 3.39 and 1 at 3.41 Å)", "Bi3": "2 Rh at 2.84 and 2.85 Å, 3 Au (1 at 2.93, 1 at 3.01 and 1 at 3.02 Å) and 5 Bi at 3.39 to 3.59 Å"}, "lowest_mixture_of_other_formulas": [{"formula": "AuBi", "space_group": "P6_3/mmc", "share_of_atoms": 0.571, "formation_energy_eV_per_atom": -0.004, "structure_is_from": "Alexandria"}, {"formula": "RhBi2", "space_group": "P2_1/c", "share_of_atoms": 0.429, "formation_energy_eV_per_atom": -0.232, "structure_is_from": "the Materials Project"}], "energy_above_that_mixture_meV_per_atom": 83}, "notes_on_the_results": {"notes": ["DFT reaches this structure both by itself and after a learned potential has taken the relaxation's first steps. No distortion of lower symmetry was looked for, except any that an order of spins or orbitals brings, so the crystal may be unstable against one.", "No lower state came from starting with parallel or opposed spins."], "on_the_method": {"known_error": "On compounds with a large volume per atom in our tests, it missed measured formation enthalpies by 0.06 eV per atom and volumes by 1.7% on average. Its competing phases and elements may have used any of our builds. Put on one zero, their energies agreed within 0.13 meV per atom in nine of ten, but about one magnetic run in fifty ended in another state."}}, "run_times": {"relaxation_and_ground_state": ["The learned potential PET-MAD, first guess at the structure, which DFT may not use (14 atoms): 15 s on 4 vCPUs (AMD EPYC).", "r²SCAN+rVV10 single point, 2 runs (14 atoms, 32 k-points, spin-polarised): 26 to 43 s each on 4 vCPUs (Intel Xeon).", "r²SCAN+rVV10 single point, 11 runs: from 11 s (14 atoms, 96 k-points, light settings) to 45 s (28 atoms, 48 k-points, spin-polarised, light settings) on 16 vCPUs, summing to 4.7 min.", "r²SCAN+rVV10 relaxation, 3 runs (14 atoms): from 7 s (36 k-points, 5 steps) to 70 s (128 k-points, 6 steps) on 16 vCPUs, summing to 1.9 min.", "r²SCAN+rVV10 single point with band energies (14 atoms, 147 k-points, bands at 186 k-points): 27 s on 16 vCPUs (Intel Xeon).", "r²SCAN+rVV10 single point with density of states (14 atoms, 64 k-points, 512-point k-mesh for the density of states): 28 s on 16 vCPUs (Intel Xeon).", "r²SCAN+rVV10+SOC single point with density of states (14 atoms, 64 k-points, 512-point k-mesh for the density of states): 76 s on 16 vCPUs (Intel Xeon).", "Together these used 2.4 vCPU-hours."]}}